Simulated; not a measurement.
{"molecule": "Rh(OMe)", "what": "How methoxorhodium ionises, takes up an electron and breaks into ions, in the gas", "formula": "CH3ORh", "ligands": {"OMe": "methoxo"}, "about": "Each species is calculated as one molecule in vacuum, in its lowest form found. Molecules are chosen to fill series, and some have never been made.", "series": ["The ions of M(OMe), in the gas", "The ions of RhX, in the gas", "The ions of Rh(OMe)ₙ, in the gas", "Ions by the loss of OMe from M(OMe), in the gas", "Ions by the loss of X from RhX, in the gas", "Ions by the loss of OMe from Rh(OMe)ₙ, in the gas"], "method": {"program": "PySCF 2.15.1, with density fitting. Our own code converges most of its orbitals, by direct minimisation, moves the atoms, and does some of its sums in a faster order.", "structures": "Relaxed in ωB97X-D3(BJ) and def2-TZVP (def2-SVP on C and H past 12 atoms), with core potentials beyond Kr, and with diffuse s and p functions for an anion. Differences of its forces gave the harmonic vibrations. Hirshfeld's charges and spins rest on spherical, spin-restricted Hartree–Fock atoms in their ground configurations, with fractional fillings.", "search": "A neutral's shapes, conformers and spins were searched with the learned potential OrbMol-v2, and then with DFT. Each ion was relaxed in its likely spins, first in def2-SVP, from the neutral's structure, from forms that the potential proposed and, with up to 8 atoms, from stretched and bent ones. It's the lowest form that any start reached, even if its bonds changed. Other isomers weren't searched for, and may lie lower.", "energies": "Differences of single points on those structures, with all electrons and scalar relativity (X2C), in x2c-TZVPPall with diffuse s, p and d functions (on H, x2c-TZVPall with a diffuse s). Each electronic state is the lowest found in ωB97X-D3(BJ), and the other methods start from it. Open shells are unrestricted, and so is a singlet where that was found to lower it. The main method is ωB97M-V, whose VV10 term is added after convergence, and B2GP-PLYP is a double hybrid. Each species has the spin that is lowest in ωB97M-V, unless all three other functionals put another lower. PBE0, and r²SCAN more so, tend to spread a hole or an extra electron too widely, which makes such ions too stable. An anion counts only if it holds its electron, in ωB97M-V and at its own structure, since the energy of one that doesn't depends on the basis.", "CCSD(T)": "On BHandHLYP's determinant of the same state, in x2c-QZVPPall with diffuse s to f functions (on H, x2c-TZVPPall with diffuse s and p). The empty orbitals are cut to the natural ones with fillings over about 10⁻⁴, and MP2 adds the rest. The valence is correlated, with the outer core of groups 1 to 12 and the filled d shell of groups 13 and 14. It isn't extrapolated to a complete basis.", "shared_terms": "Every method's value includes the same spin–orbit shift, from two-component X2C with Boettger's screening, in a split-valence basis, with 30% exact and 70% non-collinear Slater exchange, whose spin part is scaled where a transition metal's spin would otherwise change. In tests that scaling itself lowered a state by up to 0.14 eV (2% of an ionisation energy), and which states had it isn't recorded. The shift can also miss much of a degenerate level's lowering, which matters most in small radicals of heavy metals. Adiabatic values and thresholds are for 0 K, with the same unscaled zero-point energies. Vertical ones have none. An affinity is positive where the anion lies below the neutral.", "neutrals_whose_search_was_refined_in_PBE0-D3(BJ)_in_dft": ["OCH3"]}, "checks_against_measurements": ["On 24 measured vertical ionisation energies of transition metals' compounds (d⁰ and d¹⁰ halides and oxides, metallocenes and two carbonyls), ωB97M-V is off by a mean of 0.22 eV (2.3%), which passes the limit of 5% that was set beforehand, as do its trends. It had no case like this one, so this counts as unchecked.", "On 23 measured adiabatic ionisation energies of transition metals' compounds (small oxides, carbonyls, Cp compounds and three monofluorides), ωB97M-V is off by a mean of 0.22 eV (2.9%), which passes the limit of 5% that was set beforehand, as do its trends. It had no case like this one, so this counts as unchecked.", "On 36 measured adiabatic electron affinities of transition metals' compounds (mostly oxides and carbonyls, with only two halides), ωB97M-V is off by a mean of 0.20 eV (9.8%), which passes the limit of 12% that was set beforehand, as do its trends. It had no case like this one, so this counts as unchecked.", "On 14 measured vertical detachment energies (two thirds of them of metal halides' closed-shell anions), ωB97M-V is off by a mean of 0.13 eV (2.7%), but that is too few to judge. It gave no value for 1 more. Its mean signed error is -2.0%, and its largest is 0.22 eV. Its differences between related molecules are 17% off, and 5 of the 5 that are clearly not zero have the right sign. The other methods' mean errors are PBE0-D3(BJ) 11.1% on 14, r²SCAN-D4 15.0% on 14, B2GP-PLYP-D3(BJ) 5.4% on 14, CCSD(T) 1.2% on 14.", "On 16 measured thresholds of dissociative ionisation (of halomethanes, three hydrides and three carbonyls), ωB97M-V is off by a mean of 0.25 eV (2.1%), which passes the limit of 3% that was set beforehand, as do its trends. It had no case like this one, so this counts as unchecked.", "Vertical affinities and the other thresholds have no check of their own."], "check_of_the_search": "120 of these molecules, of up to 25 atoms, were drawn at random and calculated again from other starts, with twice the search. Of 63 main-group ones, 59 kept their ionisation energies and adiabatic affinity within 0.05 eV (about 0.5% of an ionisation energy), and in 1 a value changed by over 0.2 eV or only one search found the ion. Of 57 with a transition metal, 54 kept their ionisation energies and adiabatic affinity within 0.05 eV (about 0.5% of an ionisation energy), and in none a value changed by over 0.2 eV or only one search found the ion.", "check_in_a_second_code": "Psi4 1.11 repeated ωB97M-V's single points for 56 small molecules drawn at random, from its own first guess and with no search for the electronic state. Of 99 adiabatic ionisation energies and affinities, 88 agree within 0.02 eV (about 0.2% of an ionisation energy, or 1% of an affinity), and 9 differ by over 0.1 eV. In 8 of those Psi4's total energies are the higher, as they would be if it stopped in a higher state. The median difference is 0.3 meV. ", "doubts": ["One determinant may give only part of the spin–orbit lowering of the free Rh, so thresholds that produce it may be too high.", "One determinant may give only part of the spin–orbit lowering of the free Rh⁺, so thresholds that produce it may be too high.", "One determinant may give only part of the spin–orbit lowering of the free Rh⁻, so thresholds that produce it may be too high.", "Some of these results are doubtful; see the notes after them."], "ionisation": {"vertical_ionisation_energy": {"eV": {"ωB97M-V": 7.97, "PBE0-D3(BJ)": 7.79, "r²SCAN-D4": 7.7, "B2GP-PLYP-D3(BJ)": 8.05, "CCSD(T)": 7.97}, "agreement": "They agree on its sign, and span 0.35 eV (4% of ωB97M-V's).", "of_which_eV": {"spin–orbit": -0.03}}, "adiabatic_ionisation_energy": {"the_ion_is": "rearranged", "eV": {"ωB97M-V": 7.02, "PBE0-D3(BJ)": 7.14, "r²SCAN-D4": 7.13, "B2GP-PLYP-D3(BJ)": 7.01, "CCSD(T)": 6.94}, "agreement": "They agree on its sign, and span 0.20 eV (3% of ωB97M-V's).", "of_which_eV": {"zero-point": -0.1, "spin–orbit": 0.01}}, "the_ion's_relaxation_from_the_neutral's_structure_in_ωB97M-V_eV": -0.9, "the_orbital_that_is_emptied_in_ωB97M-V": {"percent_on": {"Rh 4d": 99}, "rms_radius_Å": 1.0, "without_that_electron_it_is_a": "quartet"}, "notes": ["Rh(OMe)⁺ has 1 stretched or broken C–H bond (2.99 Å) and 1 new Rh–H contact at a bonding distance (1.50 Å).", "A spectrum is unlikely to show the adiabatic value, since that form is so unlike the neutral, and a barrier may lie between them.", "In the search's def2-SVP, the lowest form with the neutral's bonds is a quartet 0.8 eV higher, which may not be a minimum."]}, "attachment": {"vertical_electron_affinity": {"eV": {"ωB97M-V": 0.8, "PBE0-D3(BJ)": 0.91, "r²SCAN-D4": 1.04, "B2GP-PLYP-D3(BJ)": 0.85, "CCSD(T)": 1.03}, "agreement": "They agree on its sign, and span 0.24 eV (30% of ωB97M-V's).", "of_which_eV": {"spin–orbit": 0.08}}, "adiabatic_electron_affinity": {"eV": {"ωB97M-V": 0.95, "PBE0-D3(BJ)": 1.0, "r²SCAN-D4": 1.11, "B2GP-PLYP-D3(BJ)": 0.97, "CCSD(T)": 1.12}, "agreement": "They agree on its sign, and span 0.17 eV (18% of ωB97M-V's).", "of_which_eV": {"zero-point": 0.03, "spin–orbit": 0.1}}, "anion's_vertical_detachment_energy": {"eV": {"ωB97M-V": 1.02, "PBE0-D3(BJ)": 1.1, "r²SCAN-D4": 1.21, "B2GP-PLYP-D3(BJ)": 1.08, "CCSD(T)": 1.22}, "agreement": "They agree on its sign, and span 0.20 eV (20% of ωB97M-V's).", "of_which_eV": {"spin–orbit": 0.08}}, "the_ion's_relaxation_from_the_neutral's_structure_in_ωB97M-V_eV": -0.1, "the_extra_electron's_orbital_in_the_relaxed_anion_in_ωB97M-V": {"percent_on": {"Rh 5s": 78, "Rh 4d": 14, "beyond the free atoms' filled and partly filled shells": 7}, "rms_radius_Å": 2.3, "without_that_electron_it_is_a": "triplet"}}, "breaking": {"a_threshold_is": "The least energy that an electron has to bring, for two parts at rest in their lowest forms. An ion can appear later than that, since no barrier or rate of breaking is calculated, and attachment happens only at the molecule's resonances, which aren't calculated either. A negative threshold means that the step gives out energy. To break a bond into neutrals or an ion pair, an electron usually has to excite the molecule first, which can take several eV more than the energy given. Only the breaks that are listed were calculated, and another, such as one within a ligand or the loss of H2 or HX, may need less.", "breaks": [{"parts": [{"species": "Rh", "name": "rhodium atom", "spins": {"Rh": "quartet", "Rh⁺": "triplet", "Rh⁻": "triplet"}, "in_ωB97M-V_eV": {"adiabatic ionisation energy": 7.11, "adiabatic electron affinity": 1.0}}, {"species": "OCH3", "name": "methoxy radical", "spins": {"OCH3": "doublet", "OCH3⁺": "singlet", "OCH3⁻": "singlet"}, "in_ωB97M-V_eV": {"adiabatic ionisation energy, to OCH3⁺ (rearranged)": 7.17, "adiabatic electron affinity": 1.46}, "notes": ["OCH3⁺ has 1 stretched or broken C–H bond (1.89 Å) and 1 new O–H contact at a bonding distance (0.98 Å).", "In the search's def2-SVP, the lowest form with the neutral's bonds is a triplet 3.5 eV higher, which may not be a minimum."]}], "thresholds": [{"bond dissociation energy at 0 K": "Rh(OMe) → Rh + OCH3", "eV": {"ωB97M-V": 2.67, "PBE0-D3(BJ)": 2.38, "r²SCAN-D4": 2.52, "B2GP-PLYP-D3(BJ)": 2.48, "CCSD(T)": 2.55}, "agreement": "They agree on its sign, and span 0.29 eV (11% of ωB97M-V's).", "of_which_eV": {"zero-point": -0.1, "spin–orbit": -0.02}}, {"dissociative ionisation": "e⁻ + Rh(OMe) → Rh⁺ + OCH3 + 2 e⁻", "eV": {"ωB97M-V": 9.78, "PBE0-D3(BJ)": 9.9, "r²SCAN-D4": 10.22, "B2GP-PLYP-D3(BJ)": 9.88, "CCSD(T)": 9.99}, "agreement": "They agree on its sign, and span 0.44 eV (4% of ωB97M-V's).", "of_which_eV": {"zero-point": -0.1, "spin–orbit": -0.03}, "dissociation_energy_of_Rh(OMe)⁺_into_these_in_ωB97M-V_eV": 2.76}, {"dissociative ionisation": "e⁻ + Rh(OMe) → Rh + OCH3⁺ (rearranged) + 2 e⁻", "eV": {"ωB97M-V": 9.85, "PBE0-D3(BJ)": 9.74, "r²SCAN-D4": 9.96, "B2GP-PLYP-D3(BJ)": 9.66, "CCSD(T)": 9.69}, "agreement": "They agree on its sign, and span 0.30 eV (3% of ωB97M-V's).", "of_which_eV": {"zero-point": 0.01, "spin–orbit": -0.02}, "dissociation_energy_of_Rh(OMe)⁺_into_these_in_ωB97M-V_eV": 2.83}, {"dissociative attachment": "e⁻ + Rh(OMe) → Rh⁻ + OCH3", "eV": {"ωB97M-V": 1.67, "PBE0-D3(BJ)": 1.46, "r²SCAN-D4": 1.51, "B2GP-PLYP-D3(BJ)": 1.51, "CCSD(T)": 1.42}, "agreement": "They agree on its sign, and span 0.25 eV (15% of ωB97M-V's).", "of_which_eV": {"zero-point": -0.1, "spin–orbit": -0.03}, "dissociation_energy_of_Rh(OMe)⁻_into_these_in_ωB97M-V_eV": 2.61}, {"dissociative attachment": "e⁻ + Rh(OMe) → Rh + OCH3⁻", "eV": {"ωB97M-V": 1.21, "PBE0-D3(BJ)": 1.0, "r²SCAN-D4": 1.13, "B2GP-PLYP-D3(BJ)": 0.98, "CCSD(T)": 1.01}, "agreement": "They agree on its sign, and span 0.23 eV (19% of ωB97M-V's).", "of_which_eV": {"zero-point": -0.13, "spin–orbit": -0.02}, "dissociation_energy_of_Rh(OMe)⁻_into_these_in_ωB97M-V_eV": 2.16}, {"ion pair": "e⁻ + Rh(OMe) → Rh⁺ + OCH3⁻ + e⁻", "eV": {"ωB97M-V": 8.32, "PBE0-D3(BJ)": 8.53, "r²SCAN-D4": 8.83, "B2GP-PLYP-D3(BJ)": 8.38, "CCSD(T)": 8.45}, "agreement": "They agree on its sign, and span 0.51 eV (6% of ωB97M-V's).", "of_which_eV": {"zero-point": -0.13, "spin–orbit": -0.03}}]}], "notes": ["In ωB97M-V the lowest dissociative ionisation here is e⁻ + Rh(OMe) → Rh⁺ + OCH3 + 2 e⁻, at 9.78 eV. Another is lower in PBE0-D3(BJ), r²SCAN-D4, B2GP-PLYP-D3(BJ) and CCSD(T).", "In ωB97M-V the lowest dissociative attachment here is e⁻ + Rh(OMe) → Rh + OCH3⁻, at 1.21 eV. It's the lowest in the other methods too."]}, "structures": [{"species": "Rh(OMe)", "spin": "triplet", "⟨S²⟩_in_ωB97M-V": 2.01, "spins_relaxed": ["singlet", "triplet", "quintet"], "electronic_energies_of_other_low_spins_over_this_one_eV": {"singlet": {"ωB97M-V": 0.21, "PBE0-D3(BJ)": 0.23, "r²SCAN-D4": 0.27, "B2GP-PLYP-D3(BJ)": 0.26, "note": "This is a mixture of spins (⟨S²⟩ is 0.78 in ωB97M-V), so the pure singlet's gap may differ much."}}, "starts_relaxed": {"by the learned potential": 56, "by DFT": 14}, "in_ωB97X-D3(BJ)": {"parts": [{"part": "Rh", "count": 1, "Hirshfeld_charge_e": 0.29, "Hirshfeld_spin": 1.74}, {"part": "OMe", "count": 1, "distances_Å": {"Rh–O": 1.895}, "Hirshfeld_charge_e": -0.29, "Hirshfeld_spin": 0.26}], "zero_point_energy_eV": 1.1, "harmonic_wavenumbers_cm⁻¹": "39 176 534 1108 1158 1177 1472 1489 1499 2982 3042 3061", "atoms_Å": "Rh 0.000 0.000 0.000; C 2.165 1.640 -0.982; O 1.398 0.484 -1.185; H 1.875 2.188 -0.073; H 2.054 2.323 -1.835; H 3.228 1.378 -0.890"}}, {"species": "Rh(OMe)⁺", "spin": "doublet", "⟨S²⟩_in_ωB97M-V": 0.75, "spins_relaxed": ["doublet", "quartet", "sextet"], "starts_relaxed": {"by the learned potential": 28, "by DFT": 7}, "in_ωB97X-D3(BJ)": {"parts": [{"part": "Rh", "count": 1, "Hirshfeld_charge_e": 0.69, "Hirshfeld_spin": 1.0}, {"part": "OMe", "count": 1, "distances_Å": {"Rh–O": 2.019}, "Hirshfeld_charge_e": 0.32, "Hirshfeld_spin": 0.0}], "zero_point_energy_eV": 1.004, "harmonic_wavenumbers_cm⁻¹": "122 234 382 407 676 1237 1266 1521 1758 2339 3064 3185", "atoms_Å": "Rh 0.000 0.000 0.000; C 2.855 0.836 0.100; O 2.016 -0.052 0.109; H -0.054 1.488 -0.133; H 3.910 0.553 0.174; H 2.579 1.893 0.021"}}, {"species": "Rh(OMe)⁻", "spin": "doublet", "⟨S²⟩_in_ωB97M-V": 1.31, "spins_relaxed": ["doublet", "quartet"], "electronic_energies_of_other_low_spins_over_this_one_eV": {"quartet": {"ωB97M-V": 0.08, "PBE0-D3(BJ)": -0.01, "r²SCAN-D4": 0.01, "B2GP-PLYP-D3(BJ)": -0.04}}, "starts_relaxed": {"by the learned potential": 28, "by DFT": 6}, "in_ωB97X-D3(BJ)": {"parts": [{"part": "Rh", "count": 1, "Hirshfeld_charge_e": -0.45, "Hirshfeld_spin": 0.96}, {"part": "OMe", "count": 1, "distances_Å": {"Rh–O": 2.017}, "Hirshfeld_charge_e": -0.55, "Hirshfeld_spin": 0.04}], "zero_point_energy_eV": 1.074, "harmonic_wavenumbers_cm⁻¹": "132 192 394 1129 1166 1182 1460 1477 1498 2886 2903 2908", "atoms_Å": "Rh 0.000 0.000 0.000; C 2.459 1.486 -0.581; O 1.952 0.207 -0.466; H 2.382 2.077 0.353; H 1.963 2.090 -1.367; H 3.536 1.451 -0.843"}}], "notes_on_the_results": {"doubts": ["The methods disagree on the spin of Rh(OMe)⁻: the quartet is lower in B2GP-PLYP-D3(BJ), by up to 0.04 eV. The relaxed Rh(OMe)⁻ is taken as the doublet in every method.", "In ωB97M-V, Rh(OMe)⁻ is a mixture of spins (⟨S²⟩ is 1.31, against 0.75 for a pure doublet), and no energy is corrected for that.", "The doublet of Rh lies too close to its quartet to be sure of its spin.", "In ωB97M-V, Rh(OMe)⁻ at the neutral's structure is a mixture of spins (⟨S²⟩ is 1.41, against 0.75 for a pure doublet), and no energy is corrected for that.", "The lowest state of Rh(OMe) at the anion's structure differs from the anion's by more than one electron's orbital, so a spectrum's first strong band may be another's."]}, "run_times": ["search over shapes, conformers and spins, with the learned potential OrbMol-v2 (6 atoms): 23 s on 4 vCPUs (AMD EPYC).", "ωB97X-D3(BJ) relaxations of a neutral species, with its vibrations, and its single points in four functionals and with spin–orbit coupling, and its ions at that structure, its Hartree–Fock orbitals and its dipole in small fields, in PySCF, 3 runs (1 to 6 atoms): 64 to 1,106 s each on 4 vCPUs (AMD EPYC).", "CCSD(T) in a quadruple-zeta basis, in PySCF, 6 runs (6 atoms): 200 to 650 s each on 8 vCPUs (AMD EPYC).", "search over the ions' shapes, conformers and spins, with the learned potential OrbMol-v2, 2 runs (5 to 6 atoms): 25 to 34 s each on 4 vCPUs (AMD EPYC).", "ωB97X-D3(BJ) relaxations of a cation, with its vibrations, and its single points in four functionals and with spin–orbit coupling, in PySCF, 3 runs (1 to 6 atoms): 38 to 366 s each on 4 vCPUs (AMD EPYC).", "ωB97X-D3(BJ) relaxations of an anion, with its vibrations, and its single points in four functionals and with spin–orbit coupling, in PySCF, 3 runs (1 to 6 atoms): 69 to 891 s each on 4 vCPUs (AMD EPYC).", "CCSD(T) in a quadruple-zeta basis, in PySCF, 6 runs (1 to 5 atoms): 11 to 63 s each on 4 vCPUs (AMD EPYC)."]}